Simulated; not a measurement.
{"formula": "Ni3Pd2Pt3", "space_group": "Pmmm", "property": "electric field gradients and quadrupole couplings", "method": {"name": "r²SCAN", "program": "our DFT code", "known_error": "These runs use our DFT code's usual PAW data, as the ground state did."}, "notes": ["The gradients are for atoms at rest. Vzz is the tensor's principal value of largest size. A coupling is the size of eQVzz/h, for the isotope's tabulated quadrupole moment Q (Stone, IAEA, INDC(NDS)-0833, 2021). A site's number counts its element's sites in the structure's order.", "Spin–orbit coupling is left out, which can move the gradients at and beside Pt. In our tests it moved some heavy elements' by next to nothing, and Bi's in Bi₂Se₃ by over half.", "The gradients are those of the magnetic state, whose order, uneven filling of the orbitals or slight distortion can give a site a gradient or an asymmetry that the structure's symmetry forbids. Where it makes a site's atoms differ, the largest is given. An NQR line leaves out the hyperfine field of that order, which would split it.", "The remaining notes are on the crystal's structure and ground state.", "r²SCAN can give a metal moments that are too large, or that the real one lacks, and can choose the wrong order."], "caution": "Some of these results are doubtful; see the notes after them.", "structure": {"cell": {"a": 3.715, "b": 3.848, "c": 7.637}, "sites": [["Ni", "1a", 0, 0, 0], ["Ni", "2r", 0, 0.5, 0.2468], ["Pd", "2s", 0.5, 0, 0.2399], ["Pt", "1c", 0, 0, 0.5], ["Pt", "1f", 0.5, 0.5, 0], ["Pt", "1h", 0.5, 0.5, 0.5]], "relaxed_in": "r²SCAN", "starting_structure": "a calculated one from the Alexandria database"}, "values": {"sites": {"Ni1": {"Vzz_1e21_V_per_m2": 3.53, "asymmetry": 0.24, "isotope": "61Ni", "quadrupole_coupling_size_MHz": 13.8, "highest_NQR_line_MHz": 6.97}, "Ni2": {"Vzz_1e21_V_per_m2": -1.82, "asymmetry": 0.36, "isotope": "61Ni", "quadrupole_coupling_size_MHz": 7.11, "highest_NQR_line_MHz": 3.63}, "Pd": {"Vzz_1e21_V_per_m2": -0.8, "asymmetry": 0.03, "isotope": "105Pd", "quadrupole_coupling_size_MHz": 12.8, "highest_NQR_line_MHz": 3.85}, "Pt1": {"Vzz_1e21_V_per_m2": -4.01, "asymmetry": 0.01, "Vzz_axis": "along a"}, "Pt2": {"Vzz_1e21_V_per_m2": 4.69, "asymmetry": 0.09, "Vzz_axis": "along a"}, "Pt3": {"Vzz_1e21_V_per_m2": -5.22, "asymmetry": 0.75, "Vzz_axis": "along b"}}}, "ground_state": {"method": "r²SCAN", "program": "our DFT code", "energy_above_hull_meV_per_atom": 59, "magnetic_order": "ferromagnetic"}, "notes_on_the_results": {"notes": ["By Löwdin's projections in our DFT code, Pt1's d orbitals hold 9.00 electrons, and dxy + dx²−y² − (dxz + dyz)/2 − dz² is +0.02, with z along the axis of Vzz; Pt2's d orbitals hold 9.04 electrons, and dxy + dx²−y² − (dxz + dyz)/2 − dz² is −0.07, with z along the axis of Vzz; Pt3's d orbitals hold 9.02 electrons, and dxy + dx²−y² − (dxz + dyz)/2 − dz² is +0.05, with z along the axis of Vzz. These counts move charge from anions to cations, so they compare only between sites with like neighbours, and to about 0.03 electron. A positive imbalance makes Vzz more positive, but uneven p orbitals, which aren't counted, often outweigh it.", "The gradient at Pd, Pt1, Pt2 and Pt3 is what is left of large parts that cancel. In our repeats of gradients over 0.3 × 10²¹ V/m² that passed our other checks, our DFT code's and VASP's sizes differed by over a quarter at 3 of 36 sites of Pd.", "The gradient at Ni1 and Ni2 is less sure than the known error says. In our repeats of gradients over 0.3 × 10²¹ V/m² that passed our other checks, our DFT code's and VASP's sizes differed by over a quarter at 17 of 48 sites of Ni, against 4% of the sites of most other elements.", "At Ni1, Ni2 and Pd, a coarser mesh of k-points may change the gradient by up to a quarter, or by 0.04 × 10²¹ V/m² where it is small.", "We haven't compared a gradient at Pt1, Pt2 and Pt3 with measurement, so the known error doesn't cover it."]}, "run_times": {"this_property": ["Our DFT code, r²SCAN single point with electric field gradients (8 atoms, 3,600 k-points, spin-polarised): 54 s on 16 vCPUs (Intel Xeon).", "Our DFT code, r²SCAN single point with electric field gradients on a coarser k-mesh as a check (8 atoms, 1,716 k-points, spin-polarised): 77 s on 16 vCPUs (Intel Xeon).", "Our DFT code, r²SCAN single point (8 atoms, 800 k-points, spin-polarised): 56 s on 16 vCPUs (AMD EPYC).", "Together these used 50 vCPU-minutes."]}}